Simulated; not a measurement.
{"formula": "GdOCl", "space_group": "P4/nmm", "property": "band gap", "method": {"name": "HSE06, without phonons or spin–orbit coupling", "program": "dft"}, "notes": ["Whether the gap is direct is judged in the zone of the magnetic cell, which is twice as large as the crystal's primitive cell and folds its bands.", "HSE06 with spin–orbit coupling isn't set up here for magnets.", "The remaining notes are on the crystal's structure and ground state.", "r²SCAN can choose the wrong magnetic order, or give one to a crystal that really has none."], "values": {"band_gap_eV": 6.15, "gap_type": "direct", "least_direct_gap_eV": 6.15, "band_gap_with_spin_orbit_eV": null}, "structure": {"origin_choice": 2, "cell": {"a": 3.935, "c": 6.759}, "sites": [["Gd", "2c", 0.25, 0.25, 0.1703], ["O", "2a", 0.75, 0.25, 0], ["Cl", "2c", 0.25, 0.25, 0.6303]], "relaxed_in": "r²SCAN", "starting_structure": "a calculated one from the Materials Project"}, "ground_state": {"method": "r²SCAN", "program": "dft", "energy_above_hull_meV_per_atom": 0, "band_gap_eV": 4.44, "magnetic_order": "antiferromagnetic"}, "notes_on_the_results": {"on_the_method": {"known_error": "In our tests on 19 crystals other than halides to which it gave over 6 eV, HSE06 missed the measured gap, mostly an edge of absorption, by 0.65 eV on average, and was usually too narrow."}}, "run_times": {"this_property": ["HSE06 single point with band energies (12 atoms, 36 k-points, bands at 5 k-points, spin-polarised): 22 s on 16 vCPUs (AMD EPYC)."]}}